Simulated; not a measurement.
{"what": "the Ti 2p and N 1s XPS lines at a defect", "defect": "a vacancy of N", "place": "4.4 Å inside the electrode from interface 1", "stack": "monoclinic HfO₂(010) between TiN(001) electrodes with 7.5 more O per nm²", "series": ["XPS lines: A vacancy of N, in a stack of monoclinic HfO₂(010) between TiN(001) electrodes with 7.5 more O per nm², by its depth"], "model": "The clean cell has 304 atoms and an area of 107 Å², with sides of 10.6 and 10.7 Å. It repeats the electrode and the oxide with no vacuum, so it's a shorted capacitor with two interfaces, whose outer planes of metal are 21.9 Å apart. The electrode is 5 atomic planes of rock-salt TiN(001). It's strained by +2.5% and −3.0% in the plane, to fit the oxide, which has r²SCAN's lattice. The oxide has 8 O atoms beyond its formula for each interface. From interface 1 to 2, its planes of 8 cations have 16, 16, 16, 16, 16, 16, 16 and 16 O atoms before, between and after them. The learned potential PET-MAD annealed its faces from 2200 K, with springs that kept the electrode whole and the layers from mixing. r²SCAN took the lowest of 3 such stacks, tried 14 local disturbances on it (none of the last round lowered it by over 0.06 eV), and relaxed its atoms and period. It is one model, and a real interface has many structures.", "method": "XPS binding energies by ΔSCF in VASP 6.6.1, with plane waves to 420 eV and PAW potentials, in the meta-GGA r²SCAN, the meta-GGA LAK and the GGA PBEsol, each self-consistent. A binding energy is the total energy with one core electron taken from one atom, less the ground state's, with the atoms held. The valence electrons relax about the hole. The hole is spherical and has no spin, and the other core electrons are frozen, so there are no multiplets, spin–orbit splittings, satellites or widths. The structures were relaxed beforehand in our DFT code's r²SCAN. The runs have the one k-point (¼, ¼, 0), 0.2 eV of Gaussian smearing and no spin. The electron goes to the Fermi level, so the cell stays neutral. The hole's periodic images are removed by this study's own model of a Gaussian charge between grounded plates, with the oxide's calculated optical permittivity. The metal's electrons screen the hole, partly on its own atom, whose gain is counted in the bands within about 1 eV of the Fermi level. Holes are made only in the metal and within about 5.5 Å of it, since in so small a cell a further one and its images can pull the oxide's conduction band down to the Fermi level. The defect has the lowest form that a search found near its site, from starts that were built by rule or proposed by learned potentials. It's named as it was built, and its bonds show what it became. Only a few of the added and near atoms have a hole. Most near ones were picked for a bond to an added atom or for the largest change of their potential in our DFT code, so they aren't typical. The Fermi level sets its charge. Its own images are removed by that model too, with the static permittivity and a charge that is fitted to the far atoms' levels. The PAW files are Hf_sv_GW, N, O and Ti_sv. Where mixing didn't settle, a run went on by direct minimisation, and any error from FEXCP is that first try's.", "known_errors": "Against measurements, this study's HSE06 values (r²SCAN's at metals) were off on average by 0.32 eV (28.4%) in 55 shifts of atoms at interfaces or defects (with the right sign in 50 of the 51 of 0.3 eV or more), 0.33 eV (12.1%) in 16 shifts between layers (with the right sign in 16 of the 16 of 0.3 eV or more) and 0.42 eV (42% of a typical shift of 1 eV) in 38 lines counted from another element's or from a metal's Fermi level. Our marks are 25% with nine right signs in ten for each of the first two groups, and 0.5 eV for the third. By those, the first misses. Without GeO₂'s values, whose miss led us to change Ge's PAW file, the first group was 0.29 eV (26.6%) off, and the first misses. 49 more measured values have no calculated one. A measured peak's assignment to a bonding is itself often inferred, and some were measured on another shell, as Ga's and Ge's 3d. As a test of the frozen core, HSE06's shifts between gas molecules were set against all-electron ΔSCF in PySCF: Ti 2p was, in one shift, 0.29 eV (7%) too large; N 1s was, on average over 5 shifts, 0.07 eV (2%) off. The oxide's binding energies include this model's interface dipole, and are probably too high: against 18 measurements, such stacks' barriers for electrons in our DFT code's HSE06 were 0.8 eV off on average (25%) with oxidised interfaces and 1.3 eV (42%) with stoichiometric ones, mostly too low. In r²SCAN, in two stacks on Ru, a 4 × 4 mesh of k-points lowered the metal's line by 0.12 to 0.13 eV, which can be most of a metal atom's shift, and six of the oxide's by up to 0.06 eV (6% of a shift of 1 eV). In four stacks, twice the area moved eight of the oxide's lines by −0.07 to +0.12 eV. It raised most those whose hole draws part of an electron into the oxide, as happens where the barrier is low. ", "conventions": "A shift is positive where the binding energy is higher, and counts from a layer's mean line in the clean stack: Ti 2p and N 1s from that of the electrode. A mean line is that of the layer's regular inner atoms, with their mean initial state and the mean screening of up to three of them. In the oxide they are those 3 to 5.5 Å from the metal, which screens them more than it would a thick film, and so unevenly that this zero is uncertain by a few tenths of an eV. A shift's initial-state part is that of the core's Kohn–Sham level in the ground state, and its final-state part is the rest, which comes from how the hole is screened. Each binding energy is calculated as a difference from the same line in a gas, and put on an absolute scale by the measured Ti 2p₃/₂ at 465.4 eV in TiCl₄ (as given in Kahk, Faraday Discuss., 236, 364, 2022) and N 1s at 405.56 eV in NH₃ (as given in Huang, J. Chem. Theory Comput., 20, 7990, 2024). A shift uses no measured value. Bader charges are our DFT code's, in r²SCAN, without the hole. Atoms keep their numbers in the clean stack. A depth counts from the plane that divides two layers, which an interface's own atoms can lie on either side of. Added atoms follow the last. A change is an atom's binding energy with the defect, less its own in the clean stack. Places in Å count from the defect's centre, with z across the layers.", "mean_lines_of_the_clean_stack": [{"line": "Ti 2p", "layer": "electrode", "inner_atoms": 12, "of_which_a_hole_counts_in_the_mean": 1, "shift_eV": "the zero", "Ti 2p₃/₂ binding energy from the Fermi level, eV": {"r²SCAN": 455.15, "LAK": 455.02, "PBEsol": 455.58}, "standard_deviation_of_their_initial_state_shifts_in_PBEsol_eV": 0.04}, {"line": "N 1s", "layer": "electrode", "inner_atoms": 12, "of_which_a_hole_counts_in_the_mean": 1, "shift_eV": "the zero", "N 1s binding energy from the Fermi level, eV": {"r²SCAN": 397.06, "LAK": 397.0, "PBEsol": 397.29}, "standard_deviation_of_their_initial_state_shifts_in_PBEsol_eV": 0.08}], "the_same_atoms_in_the_clean_stack": [{"atom": "Ti64", "place": "4.4 Å into the electrode from the electrode's outer plane at interface 1", "bonds_angstrom": {"N59": 2.062, "N80": 2.078, "N53": 2.103, "N60": 2.115, "N52": 2.115, "N32": 2.189}, "bader_charge": 1.9, "Ti 2p shift, eV": {"r²SCAN": 0.11, "LAK": 0.13, "PBEsol": 0.08}, "parts_of_PBEsol's_shift_eV": {"initial_state": 0.08, "final_state": 0.0}, "Ti 2p₃/₂ binding energy from the Fermi level, eV": {"r²SCAN": 455.26, "LAK": 455.15, "PBEsol": 455.65}}, {"atom": "N51", "place": "4.4 Å into the electrode from the electrode's outer plane at interface 2", "bonds_angstrom": {"Ti55": 2.07, "Ti62": 2.075, "Ti63": 2.115, "Ti72": 2.137, "Ti36": 2.2, "Ti84": 2.249}, "bader_charge": -1.81, "N 1s shift, eV": {"r²SCAN": -0.01, "LAK": -0.02, "PBEsol": -0.01}, "parts_of_PBEsol's_shift_eV": {"initial_state": -0.01, "final_state": 0.0}, "N 1s binding energy from the Fermi level, eV": {"r²SCAN": 397.05, "LAK": 396.98, "PBEsol": 397.28}}], "with_the_defect": [{"place": "4.4 Å into the electrode from the electrode's outer plane at interface 1", "atoms_with_a_hole": [{"atom": "Ti64", "which": "2.2 Å from the defect's centre", "place": "4.5 Å into the electrode from the electrode's outer plane at interface 1", "bonds_angstrom": {"N60": 1.995, "N59": 2.043, "N80": 2.075, "N53": 2.098, "N32": 2.172}, "bader_charge": 1.67, "Ti 2p shift, eV": {"r²SCAN": -0.08, "LAK": -0.05, "PBEsol": -0.13}, "parts_of_PBEsol's_shift_eV": {"initial_state": -0.19, "final_state": 0.06}, "Ti 2p₃/₂ binding energy from the Fermi level, eV": {"r²SCAN": 455.07, "LAK": 454.97, "PBEsol": 455.44}, "change_eV": {"r²SCAN": -0.19, "LAK": -0.18, "PBEsol": -0.21}, "parts_of_PBEsol's_change_eV": {"initial_state": -0.27, "final_state": 0.06}}, {"atom": "N51", "which": "2.8 Å from the defect's centre", "place": "4.4 Å into the electrode from the electrode's outer plane at interface 2", "bonds_angstrom": {"Ti55": 2.079, "Ti63": 2.118, "Ti62": 2.137, "Ti36": 2.194, "Ti72": 2.197, "Ti84": 2.245}, "bader_charge": -1.83, "N 1s shift, eV": {"r²SCAN": -0.06, "LAK": -0.07, "PBEsol": -0.05}, "parts_of_PBEsol's_shift_eV": {"initial_state": -0.06, "final_state": 0.01}, "N 1s binding energy from the Fermi level, eV": {"r²SCAN": 397.0, "LAK": 396.93, "PBEsol": 397.24}, "change_eV": {"r²SCAN": -0.05, "LAK": -0.06, "PBEsol": -0.04}, "parts_of_PBEsol's_change_eV": {"initial_state": -0.05, "final_state": 0.01}}], "near_atoms_angstrom": {"Ti63": [2.14, -0.46, -0.02], "Ti56": [-2.14, 0.46, 0.02], "Ti64": [-0.31, -2.23, -0.01], "Ti55": [0.33, 2.23, -0.01], "Ti85": [0.03, -0.02, 2.4], "Ti37": [-0.01, 0.02, -2.46], "N51": [2.32, 1.65, -0.03], "N53": [-2.32, -1.66, -0.01], "N31": [2.0, -0.4, -2.08], "N73": [0.32, 2.07, 2.05], "N26": [-2.02, 0.4, -2.08], "N80": [-0.3, -2.09, 2.06], "N79": [2.02, -0.44, 2.13], "N25": [0.31, 2.08, -2.11], "N74": [-2.03, 0.41, 2.16], "N32": [-0.31, -2.05, -2.17], "N59": [1.72, -2.5, -0.03]}, "PBEsol's initial-state changes of the near atoms' lines, with no hole, eV": {"Ti63 2p": -0.23, "Ti56 2p": -0.25, "Ti64 2p": -0.27, "Ti55 2p": -0.26, "Ti85 2p": -0.17, "Ti37 2p": -0.12, "N51 1s": -0.05, "N53 1s": -0.02, "N31 1s": 0.08, "N73 1s": 0.06, "N26 1s": 0.07, "N80 1s": 0.08, "N79 1s": 0.07, "N25 1s": 0.06, "N74 1s": 0.07, "N32 1s": 0.08, "N59 1s": 0.09}}], "agreement_of_the_functionals_on_the_changes": {"margin": 0.1, "all methods": {"on_each_atom's_sign": {"agree": 1, "disagree": 0, "too_close_to_tell": 1}, "on_each_pair's_order": {"agree": 1, "disagree": 0}}, "LAK against r²SCAN": {"on_each_atom's_sign": {"agree": 1, "disagree": 0, "too_close_to_tell": 1}, "on_each_pair's_order": {"agree": 1, "disagree": 0}, "mean_difference": 0.0, "mean_absolute_difference_as_percent_of_the_mean_size": 8.3, "mean_absolute_difference_in_changes_between_atoms_as_percent_of_their_mean_size": 14.3}, "PBEsol against r²SCAN": {"on_each_atom's_sign": {"agree": 1, "disagree": 0, "too_close_to_tell": 1}, "on_each_pair's_order": {"agree": 1, "disagree": 0}, "mean_difference": -0.005, "mean_absolute_difference_as_percent_of_the_mean_size": 12.5, "mean_absolute_difference_in_changes_between_atoms_as_percent_of_their_mean_size": 21.4}}, "median minutes for one hole on 32 CPUs, with each functional starting from the last one's orbitals": {"PBEsol": 13.5, "r²SCAN": 12.3, "LAK": 15.3}, "run_times": ["single points of the ground state in VASP, in PBEsol, then r²SCAN, then LAK, 2 runs (303 to 304 atoms): 1,968 to 3,505 s each on 32 vCPUs (AMD EPYC, Intel Xeon).", "single points with a core hole in VASP, in PBEsol, then r²SCAN, then LAK, 6 runs (303 to 304 atoms): 1,112 to 3,851 s each on 32 vCPUs (AMD EPYC, Intel Xeon)."]}